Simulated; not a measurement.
{"formula": "NaAlI4", "space_group": "Pnma", "property": "refractive index and optical absorption", "method": {"name": "r²SCAN+rVV10 by independent particles, moved to HSE06's gap, without excitons, local fields, phonons or spin–orbit coupling", "program": "dft", "known_error": "In our tests on 54 crystals with direct gaps over 1.2 eV, it missed the refractive index measured below the gap by 3% on average, while Abbe numbers were about a quarter too high, and absorption near the edge was often only half the measured."}, "notes": ["If p, d or f levels of I form a band edge, spin–orbit coupling mixes them, which can brighten a weak or forbidden transition, though not one that parity forbids, and can shrink the spread between polarisations.", "The onsets rest on HSE06's gap, which is too narrow in such halides, and leave out excitons, which lower a real edge and so take back part of that error. In our tests on five, that gap lay from 1.5 eV under the measured edge of absorption to 0.3 above it.", "The remaining notes are on the crystal's structure and ground state.", "The gap of a halide in r²SCAN+rVV10 is typically 25 to 35% too narrow, by our tests.", "With spin–orbit coupling a gap in r²SCAN+rVV10 is usually too narrow, so it needn't be nearer the real one than the gap without."], "caution": "Some of these results are doubtful; see the notes after them.", "structure": {"cell": {"a": 14.714, "b": 8.063, "c": 8.014}, "sites": [["Na", "4c", 0.1523, 0.25, 0.0532], ["Al", "4c", 0.3986, 0.25, 0.3026], ["I", "4c", 0.0367, 0.25, 0.3855], ["I", "4c", 0.4483, 0.25, 0.6075], ["I", "8d", 0.2023, 0.4987, 0.7399]], "relaxed_in": "r²SCAN+rVV10", "starting_structure": "a measured one from the Crystallography Open Database"}, "values": {"refractive_index_at_long_wavelengths": 1.92, "electronic_permittivity": 3.68, "refractive_index_at_589_nm": 1.97, "refractive_index_at_589_nm_by_polarisation": {"along a": 1.98, "along b": 1.97, "along c": 1.97}, "birefringence_at_long_wavelengths": 0.011, "birefringence_at_589_nm": 0.011, "abbe_number": 24, "onset_of_direct_absorption_at_1_per_μm_eV": 4.59, "onset_above_band_gap_eV": 0.1, "onset_of_direct_absorption_at_10_per_μm_eV": 5.04, "direct_absorption_at_589_nm_per_μm": 0, "efficiency_of_an_ideal_solar_cell_0.5_μm_thick_by_direct_absorption_percent": 0.0}, "ground_state": {"method": "r²SCAN+rVV10", "program": "dft", "energy_above_hull_meV_per_atom": 0, "magnetic_order": "none"}, "notes_on_the_results": {"notes": ["Every transition is moved up by 0.48 eV, which makes the least direct gap 4.51 eV, as in HSE06. The band gap in HSE06 is 4.49 eV, and without phonons nothing is absorbed between the two.", "The transition across r²SCAN+rVV10's least direct gap, at Γ, is forbidden or nearly so: its Kane energy 2|p|²/m is under 0.01 eV. The first transition at that point whose mean Kane energy is 1 eV or more lies 0.09 eV higher.", "Some polarisation reaches 1 per μm at 4.56 eV, and at 4.73 eV all of them do, a spread of 0.17 eV. By axis, it is first reached at 4.73 eV along a, 4.56 eV along b and 4.73 eV along c.", "Up to 12 eV, the mean ε₂, smoothed by 0.1 eV, has a peak of 7.3 at 7.4 eV.", "Spin–orbit coupling, which is left out, narrows the least direct gap by 0.22 eV, and may move the onsets by as much.", "The remaining notes are on the crystal's structure and ground state.", "The ground state's band edges weren't searched for again with spin–orbit coupling, so its gap with that may be too wide."]}, "run_times": {"this_property": ["HSE06 single point with band energies (24 atoms, 8 k-points, bands at 5 k-points): 30 s on 32 vCPUs (AMD EPYC).", "r²SCAN+rVV10 single point with independent-particle optics (24 atoms, 18 k-points, 318 bands, k·p interpolation between the k-points): 4.4 min on 4 vCPUs (AMD EPYC).", "r²SCAN+rVV10 single point with independent-particle optics (24 atoms, 18 k-points, 1 k-point for the optics, 72 empty bands): 30 s on 16 vCPUs (AMD EPYC).", "Together these used 42 vCPU-minutes."]}}